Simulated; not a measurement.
{"step": "CF2* → CF* + F*", "face": "Ir(111)", "about": "Part of a network of reactions for the thermal atomic layer deposition of Ir on itself. The slab was cut from the crystal at rev-vdW-DF2's lattice (a = 3.859 Å), and is 11.1 Å thick, with its lowest 67% of atoms held. In rev-vdW-DF2's tests of this slab with Cl, CO and an adatom, a finer k-mesh than the energies' moved an energy of adsorption by up to 0.02 eV (1.0%), a wider cell (where the site was the same) by 0.05 eV (2.3%), and more held layers by 0.06 eV (2.9%), where the percentages are of those energies' mean size.", "method": "Plane-wave PAW DFT in our DFT code. rev-vdW-DF2 made the structures and vibrations, from starts that learned potentials proposed, and r²SCAN+rVV10, optB88-vdW and RPBE are single points on those structures. optB88-vdW is close kin to rev-vdW-DF2, so their agreement shows little, and RPBE has no dispersion, so it binds large fragments too weakly. A star marks what is adsorbed. Each fragment is alone in its cell on a clean face, where a film that grows is crowded and rough. Energies are electronic, with no zero-point energy unless they say so. The slab is Ir96, with its lowest 64 atoms held, in a cell of 1.03 nm² by 27.5 Å, with a dipole correction. Its k-mesh is 2×2 shifted for structures and 3×3 shifted for energies, which are extrapolated from a Gaussian smearing of 0.2 eV. Each energy had a search for lower electronic states. rev-vdW-DF2's also tested for a magnet, and the other methods have spin only where it found one. Wavenumbers are with the slab held still, so by the reduced mass the stretch of a bond to one of its atoms is too low, by up to about half where that atom is much the lighter. Reactants and products are each at their lowest found, and apart, from runs that aren't among those timed here. Atoms count as bonded within 1.22 times the sum of their covalent radii plus 0.1 Å, and hollows of different stacking aren't told apart.", "search": "The learned potential PET-MAD began 18 scans and 40 guesses with the bonds half made, and refined the lowest, which it also tried at 24 other places. Another learned potential climbed from 32 copies of the lowest tops. DFT tried 1 of the lowest paths, and a lower one may exist. Moves between sites and conformers are taken to be faster than the step. One calculator jumped between all these structures, which is the likely cause of any warning on its trajectory's energy.", "known_errors": ["Against 15 barriers of small molecules on Ru, Rh, Ir and NiAl, derived from measurements (three are those of functionals that match molecular beams, one of them RPBE), the mean absolute error was 0.41 eV (46% of the mean size) in rev-vdW-DF2, 0.50 (55%) in r²SCAN+rVV10, 0.35 (39%) in optB88-vdW and 0.16 (18%) in RPBE. On average rev-vdW-DF2 put the 7 from the gas 0.56 eV (77%) too low, the 5 splittings on the surface 0.29 eV (31%) too low and the 3 recombinations 0.28 eV (22%) too high. In rev-vdW-DF2, 29 differences between them of over 0.2 eV (0.87 on average) were 58% off, and 86% had the right sign. So rev-vdW-DF2 missed our pass mark (0.2 eV and 25%, with differences under 50% off and 85% right in sign). RPBE met it. Trends between faces are barely tested. No measured case had a halogen, a precursor or a large ligand, or was on Mo or a silicide.", "A random 162 steps were searched again on PET-MAD alone, about three times as hard and from another seed. In rev-vdW-DF2 its top was over 0.1 eV lower (about 14% of a typical barrier) in 24, and that much higher in 11. Only 10 of the lower ones were converged saddles that lead to the products, and those were at most 0.5 eV lower.", "As a test of the program alone, VASP made r²SCAN+rVV10 single points on the same structures for 1099 steps of smaller fragments without spin. Its barriers differed from our DFT code's by a mean 0.004 eV (0.6% of their mean size), and by at most 0.03."], "outcome": "The top is a saddle that was converged on DFT's forces, with a negative curvature along its mode. DFT relaxations from its two sides gave the structures before and after it. Those could stop at 0.05 eV/Å, so either may be a shelf and no true minimum.", "top_above_the_reactants_eV": {"rev-vdW-DF2": 0.34, "r²SCAN+rVV10": 0.32, "optB88-vdW": 0.33, "RPBE": 0.4, "range": "0.08 eV, 23% of their mean size (0.02 eV without RPBE)"}, "reaction_energy_eV": {"rev-vdW-DF2": -0.57, "r²SCAN+rVV10": -0.62, "optB88-vdW": -0.56, "RPBE": -0.56, "range": "0.06 eV, 10% of their mean size (0.06 eV without RPBE)", "signs": "agree"}, "rates": {"about": "By transition-state theory, at kT/h over the highest in free energy of the top and the two sides, with no tunnelling, diffusion or count of equivalent paths. Where two fragments meet, a constant is per site, and is to be multiplied by both coverages. The adsorbate's atoms vibrate harmonically on a rigid slab, with imaginary modes and those under 50 cm⁻¹ raised to that, which understates the entropy of what is loosely bound.", "°C": [200, 300, 400], "forward": {"rev-vdW-DF2_zero_point_change_to_the_top_eV": -0.04, "rev-vdW-DF2_prefactor_over_the_top_at_300_°C_per_s": "4.3e+12", "log10_rate_constant_per_s": {"rev-vdW-DF2": [9.4, 10.0, 10.4], "r²SCAN+rVV10": [9.5, 10.1, 10.5], "optB88-vdW": [9.4, 10.0, 10.4], "RPBE": [8.7, 9.5, 10.0], "range": [0.8, 0.6, 0.5], "range_without_RPBE": [0.1, 0.1, 0.1]}}, "backward": {"rev-vdW-DF2_zero_point_change_to_the_top_eV": -0.01, "rev-vdW-DF2_prefactor_over_the_top_at_300_°C_per_s": "2.8e+12", "log10_rate_constant_per_s": {"rev-vdW-DF2": [2.9, 4.6, 5.8], "r²SCAN+rVV10": [2.5, 4.3, 5.5], "optB88-vdW": [3.0, 4.7, 5.9], "RPBE": [2.4, 4.2, 5.4], "range": [0.6, 0.5, 0.5], "range_without_RPBE": [0.5, 0.4, 0.4]}}}, "in_rev-vdW-DF2": {"apart": {"CF2*": "C to 2 Ir", "CF*": "C to 3 Ir", "F*": "F to 1 Ir"}, "along_the_path": {"before": {"eV_against_the_top_on_the_structures_mesh": -0.33, "parting_F1–C2_Å": 1.37, "bonded": "C to 2 Ir"}, "top": {"eV_against_the_top_on_the_structures_mesh": 0.0, "parting_F1–C2_Å": 1.81, "bonded": "F to 1 Ir; C to 2 Ir"}, "after": {"eV_against_the_top_on_the_structures_mesh": -0.79, "parting_F1–C2_Å": 3.27, "bonded": "F to 1 Ir; C to 3 Ir"}}, "at_the_top": {"bonds_to_the_slab_Å": {"F1–Ir(s)": [2.13], "C2–Ir(s)": [1.99, 1.99]}, "own_bonds_Å": {"C2–F3": 1.31}, "bader_charge_e": -0.56, "bader_charges_e": {"F1": -0.54, "C2": 0.6, "F3": -0.62}, "work_function_eV": {"clean": 5.75, "with_it": 5.92}, "d_band_centre_of_the_bonded_atoms_when_clean_eV": -2.13, "largest_move_of_a_slab_atom_Å": 0.13, "wavenumbers_cm-1": "304i 148 164 174 306 371 499 538 1190", "structure_Å": "F1 0.00 0.00 2.07; C2 0.00 -1.73 1.56; F3 0.00 -2.24 2.76; Ir(s) -0.01 0.58 0.02; Ir(s) 1.38 -1.86 0.13; Ir(s) -1.39 -1.85 0.13"}}, "run_times": ["a search for a fragment's poses with the learned potential PET-MAD (99 atoms): 362 s on 16 vCPUs (AMD EPYC).", "a search for a step's saddles with the learned potential PET-MAD (99 atoms): 835 s on 16 vCPUs (AMD EPYC).", "rev-vdW-DF2 search for a saddle and its ends in our DFT code, with the learned potential PET-MAD choosing the steps (99 atoms): 663 s on 16 vCPUs (AMD EPYC).", "rev-vdW-DF2 relaxation of a slab in our DFT code (96 atoms): 58 s on 16 vCPUs (AMD EPYC).", "rev-vdW-DF2 single point on a slab in our DFT code, with a search for lower electronic states, 3 runs (96 to 99 atoms): 30 to 566 s each on 16 vCPUs (AMD EPYC).", "r²SCAN+rVV10 single point on a slab in our DFT code, with a search for lower electronic states, 2 runs (96 to 99 atoms): 206 to 690 s each on 16 vCPUs (AMD EPYC, Intel Xeon).", "optB88-vdW single point on a slab in our DFT code, with a search for lower electronic states, 2 runs (96 to 99 atoms): 52 to 86 s each on 16 vCPUs (AMD EPYC).", "RPBE single point on a slab in our DFT code, with a search for lower electronic states, 2 runs (96 to 99 atoms): 39 to 65 s each on 16 vCPUs (AMD EPYC).", "searches for saddles and their ends with a learned potential, and not DFT (99 atoms): 21 s on one shared H100.", "rev-vdW-DF2 force constants of an adsorbate by finite differences in our DFT code (99 atoms): 1,184 s on 16 vCPUs (Intel Xeon)."]}